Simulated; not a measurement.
{"series": "abstraction by a radical, as the crystal changes (reaction: SiH₃(g) + Cl* → SiH₃Cl(g); face: (001)-2×1; cover of the other sites: Cl)", "what_changes": "the crystal", "about": "These values are gathered from the members' own records, and the series may have further members that aren't given here. A pair of members is compared in the methods that have both. The methods disagree on it if two put it in opposite orders, each by more than any stated margin, and it's otherwise too close to tell if one is within that margin. Signs are counted likewise. A percentage is null where the mean size is within the margin. Agreement between methods doesn't show that they're right.", "quantities": [{"quantity": "the adsorption energy, in eV", "methods_and_checks": ["Plane-wave PAW DFT on slabs in the DFT code, with no zero-point terms. A learned potential proposed the structures, r²SCAN+rVV10 converged them, and any other method is a single point on those. This sort of step missed our check against measurements. Against 3 measured activation energies for an H atom to take hydrogen from silicon or diamond, with zero-point terms added and the lowest of our mechanisms for each, r²SCAN+rVV10 was off by 0.15 eV on average (131% of their mean size), and too low in each. Most of that error is diamond's, as silicon has almost no barrier. RPBE has no dispersion term, so can put a state that dispersion binds, as it does a large adsorbed molecule, far too high. The methods' agreement is therefore also counted without it. A value “on a cluster” is a hybrid's on the slab, corrected to the named method on a cluster that is cut from it, and so isn't independent of that hybrid's."], "members": [{"member": "Ge, at a surface Ge atom", "note": "Its own record lists a doubt. In its adsorbed state the surface is already a radical, so the gas has begun to react. The program warned of one of its states in HSE06-D3(BJ).", "r²SCAN+rVV10": -0.76, "HSE06-D3(BJ)": -0.78, "rev-vdW-DF2": -1.01, "RPBE": -0.15}, {"member": "Si, at a surface Si atom", "note": "Its own record lists a doubt.", "r²SCAN+rVV10": -0.13, "CCSD(T) on a cluster": -0.15, "HSE06-D3(BJ)": -0.18, "rev-vdW-DF2": -0.15, "RPBE": 0.06, "ωB97M-V on a cluster": -0.15}], "agreement": {"margin": 0.03, "all methods but RPBE and CCSD(T) on a cluster and ωB97M-V on a cluster": {"on_each_member's_sign": {"agree": 2, "disagree": 0}, "on_each_pair's_order": {"agree": 1, "disagree": 0}}, "all methods": {"on_each_member's_sign": {"agree": 1, "disagree": 1}, "on_each_pair's_order": {"agree": 1, "disagree": 0}}, "HSE06-D3(BJ) against r²SCAN+rVV10": {"on_each_member's_sign": {"agree": 2, "disagree": 0}, "on_each_pair's_order": {"agree": 1, "disagree": 0}, "mean_difference": -0.035, "mean_absolute_difference_as_percent_of_the_mean_size": 7.9, "mean_absolute_difference_in_changes_between_members_as_percent_of_their_mean_size": 4.8}, "rev-vdW-DF2 against r²SCAN+rVV10": {"on_each_member's_sign": {"agree": 2, "disagree": 0}, "on_each_pair's_order": {"agree": 1, "disagree": 0}, "mean_difference": -0.135, "mean_absolute_difference_as_percent_of_the_mean_size": 30.3, "mean_absolute_difference_in_changes_between_members_as_percent_of_their_mean_size": 36.5}, "RPBE against r²SCAN+rVV10": {"on_each_member's_sign": {"agree": 1, "disagree": 1}, "on_each_pair's_order": {"agree": 1, "disagree": 0}, "mean_difference": 0.4, "mean_absolute_difference_as_percent_of_the_mean_size": 89.9, "mean_absolute_difference_in_changes_between_members_as_percent_of_their_mean_size": 66.7}}}, {"quantity": "the reaction energy, in eV", "methods_and_checks": ["Plane-wave PAW DFT on slabs in the DFT code, with no zero-point terms. A learned potential proposed the structures, r²SCAN+rVV10 converged them, and any other method is a single point on those. This sort of step missed our check against measurements. Against 3 measured activation energies for an H atom to take hydrogen from silicon or diamond, with zero-point terms added and the lowest of our mechanisms for each, r²SCAN+rVV10 was off by 0.15 eV on average (131% of their mean size), and too low in each. Most of that error is diamond's, as silicon has almost no barrier. RPBE has no dispersion term, so can put a state that dispersion binds, as it does a large adsorbed molecule, far too high. The methods' agreement is therefore also counted without it. A value “on a cluster” is a hybrid's on the slab, corrected to the named method on a cluster that is cut from it, and so isn't independent of that hybrid's."], "members": [{"member": "Ge, at a surface Ge atom", "note": "Its own record lists a doubt.", "r²SCAN+rVV10": -1.04, "CCSD(T) on a cluster": -1.1, "HSE06-D3(BJ)": -1.04, "rev-vdW-DF2": -1.12, "RPBE": -1.26, "ωB97M-V on a cluster": -1.18}, {"member": "Si, at a surface Si atom", "note": "Its own record lists a doubt.", "r²SCAN+rVV10": -0.49, "CCSD(T) on a cluster": -0.54, "HSE06-D3(BJ)": -0.5, "rev-vdW-DF2": -0.5, "RPBE": -0.71, "ωB97M-V on a cluster": -0.54}], "agreement": {"margin": 0.03, "all methods but CCSD(T) on a cluster and RPBE and ωB97M-V on a cluster": {"on_each_member's_sign": {"agree": 2, "disagree": 0}, "on_each_pair's_order": {"agree": 1, "disagree": 0}}, "all methods": {"on_each_member's_sign": {"agree": 2, "disagree": 0}, "on_each_pair's_order": {"agree": 1, "disagree": 0}}, "HSE06-D3(BJ) against r²SCAN+rVV10": {"on_each_member's_sign": {"agree": 2, "disagree": 0}, "on_each_pair's_order": {"agree": 1, "disagree": 0}, "mean_difference": -0.005, "mean_absolute_difference_as_percent_of_the_mean_size": 0.7, "mean_absolute_difference_in_changes_between_members_as_percent_of_their_mean_size": 1.8}, "rev-vdW-DF2 against r²SCAN+rVV10": {"on_each_member's_sign": {"agree": 2, "disagree": 0}, "on_each_pair's_order": {"agree": 1, "disagree": 0}, "mean_difference": -0.045, "mean_absolute_difference_as_percent_of_the_mean_size": 5.9, "mean_absolute_difference_in_changes_between_members_as_percent_of_their_mean_size": 12.7}, "CCSD(T) on a cluster against r²SCAN+rVV10": {"on_each_member's_sign": {"agree": 2, "disagree": 0}, "on_each_pair's_order": {"agree": 1, "disagree": 0}, "mean_difference": -0.055, "mean_absolute_difference_as_percent_of_the_mean_size": 7.2, "mean_absolute_difference_in_changes_between_members_as_percent_of_their_mean_size": 1.8}, "RPBE against r²SCAN+rVV10": {"on_each_member's_sign": {"agree": 2, "disagree": 0}, "on_each_pair's_order": {"agree": 1, "disagree": 0}, "mean_difference": -0.22, "mean_absolute_difference_as_percent_of_the_mean_size": 28.8, "mean_absolute_difference_in_changes_between_members_as_percent_of_their_mean_size": 0.0}, "ωB97M-V on a cluster against r²SCAN+rVV10": {"on_each_member's_sign": {"agree": 2, "disagree": 0}, "on_each_pair's_order": {"agree": 1, "disagree": 0}, "mean_difference": -0.095, "mean_absolute_difference_as_percent_of_the_mean_size": 12.4, "mean_absolute_difference_in_changes_between_members_as_percent_of_their_mean_size": 16.4}}}]}